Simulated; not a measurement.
{"formula": "SrEuAg2Te2F2", "space_group": "P4mm", "property": "Bader charges", "method": {"name": "r²SCAN, with Bader's analysis of the density", "program": "our DFT code", "known_error": "In our tests on over 100 crystals, our DFT code's and VASP's mean charges of an element differed by 0.01 e in the median, and by about 0.3 e at most, in perchlorates, where our DFT code's match a calculation with all the electrons."}, "notes": ["A Bader charge is not an oxidation state: in a salt it's usually smaller, and in an alloy it also counts how the atoms share the space.", "Our own script averages the atoms' charges, and gives any maximum of the density on a bond between two like atoms of a non-metal or metalloid to those atoms.", "The values leave out spin–orbit coupling.", "The remaining notes are on the crystal's structure and ground state.", "r²SCAN can make the volume of a compound of divalent Eu 5% too small.", "r²SCAN puts europium's filled 4f states too high, so the real gap may be much wider than r²SCAN's.", "The ground state's two gaps alone don't show whether spin–orbit coupling has inverted the bands.", "With spin–orbit coupling a gap in r²SCAN is usually too narrow, unless the bands are inverted, so it needn't be nearer the real one than the gap without.", "r²SCAN can choose the wrong magnetic order, or give one to a crystal that really has none."], "caution": "The crystal's structure or ground state is in some doubt; see the notes after the results.", "values": {"mean_charges_e": {"Ag": 0.15, "Sr": 1.62, "Eu": 1.58, "Te": -0.88, "F": -0.87}, "mean_basin_volumes_Å3": {"Ag": 20.6, "Sr": 18.1, "Eu": 19.8, "Te": 36.3, "F": 14.2}}, "structure": {"cell": {"a": 4.312, "c": 9.686}, "sites": [["Ag", "2c", 0.5, 0, 0], ["Sr", "1a", 0, 0, 0.3684], ["Eu", "1b", 0.5, 0.5, 0.6412], ["Te", "1a", 0, 0, 0.7998], ["Te", "1b", 0.5, 0.5, 0.2002], ["F", "2c", 0.5, 0, 0.503]], "relaxed_in": "r²SCAN", "starting_structure": "a calculated one from the Open Quantum Materials Database"}, "ground_state": {"method": "r²SCAN", "program": "our DFT code", "energy_above_hull_meV_per_atom": 7, "magnetic_order": "ferromagnetic", "kind_of_order_is_decided_in_this_method": false}, "notes_on_the_results": {"notes": ["The remaining notes are on the crystal's structure and ground state.", "The magnetic order is undecided, since the lowest states are too close to rank with confidence.", "The gap depends on the order: in r²SCAN and on the same k-points, another state, with opposed spins and no net moment, has a gap that is 0.10 eV wider."]}, "run_times": {"this_property": ["Our DFT code, r²SCAN single point with Bader charges (8 atoms, 216 k-points, spin-polarised): 32 s on 4 vCPUs (AMD EPYC)."]}}